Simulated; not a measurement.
{"formula": "La6Ge3S14", "space_group": "P3", "property": "Seebeck coefficient against doping and temperature", "of": {"carriers": "holes"}, "method": {"name": "Boltzmann equation at a constant relaxation time, on HSE06's bands with spin–orbit coupling, as our own script fitted them to its levels and r²SCAN's", "program": "The DFT code and BoltzTraP2 26.3.1", "known_error": "In our only tests with gaps over 1 eV in r²SCAN, on three oxides and TiCoSb, whose gaps reach 2.2 eV, it fell short of all 14 measured coefficients, typically by a third. Our checks add no k-points between the lines that a note describes, so a value can occasionally be off by several times what they show, above all where many bands cross near an edge, as in a supercell."}, "notes": ["Each mass is that of one parabolic band with as many holes and the same conductivity or Seebeck coefficient.", "The values without an axis are for grains of all orientations side by side.", "While one sign of carrier conducts, the coefficient depends on how the relaxation time changes with energy, and not on its length. The second set of values has scattering in proportion to the density of states, which in doped crystals missed measurements by more, nearly always falling short, and sometimes had the wrong sign.", "The highest power factor is sought among the dopings of 10¹⁷ to 10²¹ per cm³ that give the coefficient the carriers' own sign, and leave the Fermi level within 0.5 eV of the gap.", "Doping only moves the Fermi level in the static crystal's bands, which is crude at 10²¹ per cm³. Phonon drag and polarons are left out, and whether the crystal can be so doped or so heated isn't calculated.", "The remaining notes are on the crystal's structure and ground state.", "The gap in r²SCAN is typically 20 to 30% too narrow, by our tests."], "structure": {"cell": {"a": 10.438, "c": 5.851}, "sites": [["La", "3d", 0.0226, 0.4564, 0], ["La", "3d", 0.3071, 0.2085, 0.5097], ["Ge", "1a", 0, 0, 0.0945], ["Ge", "1b", "1/3", "2/3", 0.5842], ["Ge", "1c", "2/3", "1/3", 0.2505], ["S", "1a", 0, 0, 0.7214], ["S", "1b", "1/3", "2/3", 0.212], ["S", "3d", 0.0772, 0.2235, 0.2429], ["S", "3d", 0.1879, 0.7442, 0.7357], ["S", "3d", 0.4109, 0.2463, 0.996], ["S", "3d", 0.5046, 0.0837, 0.4834]], "relaxed_in": "r²SCAN", "starting_structure": "a calculated one from the Alexandria database"}, "values": {"net_doping_per_cm3": [1e+18, 1e+19, 1e+20, 1e+21], "seebeck_coefficient_microvolt_per_K": {"300 K": [611, 413, 215, 19], "600 K": [652, 453, 253, 39], "900 K": [669, 470, 270, 51]}, "seebeck_coefficient_with_scattering_by_density_of_states_microvolt_per_K": {"300 K": [592, 394, 202, 5], "600 K": [641, 442, 242, 25], "900 K": [659, 461, 260, 40]}, "seebeck_coefficient_by_axis_microvolt_per_K": {"a": {"300 K": [608, 410, 212, 18], "600 K": [651, 452, 253, 42], "900 K": [670, 471, 271, 56]}, "c": {"300 K": [613, 415, 216, 19], "600 K": [652, 454, 254, 36], "900 K": [668, 469, 269, 48]}}, "conductivity_over_relaxation_time_1e18_per_ohm_m_s": {"300 K": [0.013, 0.12, 1.2, 7.6], "600 K": [0.0094, 0.094, 0.91, 5.7], "900 K": [0.007, 0.07, 0.67, 4.3]}, "conductivity_over_relaxation_time_by_axis_1e18_per_ohm_m_s": {"a": {"300 K": [0.0072, 0.072, 0.69, 4.2], "600 K": [0.0053, 0.053, 0.51, 3.2], "900 K": [0.004, 0.04, 0.38, 2.5]}, "c": {"300 K": [0.023, 0.23, 2.2, 14], "600 K": [0.018, 0.17, 1.7, 11], "900 K": [0.013, 0.13, 1.2, 8.0]}}, "undoped_seebeck_coefficient_microvolt_per_K": {"900 K": -640}, "undoped_seebeck_coefficient_with_scattering_by_density_of_states_microvolt_per_K": {"900 K": -906}, "undoped_seebeck_coefficient_by_axis_microvolt_per_K": {"a": {"900 K": -680}, "c": {"900 K": -612}}, "undoped_conductivity_over_relaxation_time_1e18_per_ohm_m_s": {"900 K": 4.5e-05}, "undoped_conductivity_over_relaxation_time_by_axis_1e18_per_ohm_m_s": {"a": {"900 K": 2.8e-05}, "c": {"900 K": 7.9e-05}}, "undoped_carriers_of_each_sign_per_cm3": {"900 K": 1500000000000000.0}, "fermi_level_below_the_valence_band_top_eV": {"300 K": [-0.13, -0.07, 0.0, 0.13], "600 K": [-0.3, -0.18, -0.06, 0.12], "900 K": [-0.49, -0.32, -0.13, 0.1]}, "conductivity_mass_in_electron_masses": {"300 K": [2.2, 2.3, 2.3, 3.7], "600 K": [3.0, 3.0, 3.1, 4.9], "900 K": [4.0, 4.1, 4.2, 6.5]}, "seebeck_mass_in_electron_masses": {"300 K": [2.5, 2.5, 2.3, 0.63], "600 K": [1.7, 1.7, 1.6, 0.65], "900 K": [1.3, 1.3, 1.2, 0.57]}, "highest_power_factor_over_relaxation_time_1e10_W_per_m_K2_s": {"300 K": 5.8, "600 K": 6.4, "900 K": 5.6}, "doping_at_that_power_factor_per_cm3": {"300 K": 1e+20, "600 K": 2e+20, "900 K": 2e+20}, "seebeck_coefficient_at_that_power_factor_microvolt_per_K": {"300 K": 185, "600 K": 196, "900 K": 201}, "gap_of_these_bands_eV": 1.92}, "ground_state": {"method": "r²SCAN", "program": "dft", "energy_above_hull_meV_per_atom": 4, "magnetic_order": "none"}, "notes_on_the_results": {"notes": ["The bands are r²SCAN's, corrected by a fit to HSE06's own levels at 33 k-points. Near the edges the fit misses a point that is left out of it by about 8 meV, on average.", "The bands have a gap of 1.92 eV. HSE06 places f bands only roughly, so these results would be unreliable if the narrow f bands of La lay near a band edge, which this calculation doesn't tell.", "Within 0.3 eV of their top, the valence bands have maxima at a point near k = (0.33, 0.33, 0.47) (2 valleys, in one spin–orbit branch) and at L (one valley, in one spin–orbit branch, 0.01 eV lower). Here k is in the reciprocal axes of the conventional cell. Valleys with a barrier of under 15 meV between them count as one. Where the coupling parts the spins, a valley that is named for a point may lie beside it. Where two bands cross, the interpolation can make the crossing look like a valley.", "The sums count the calculated bands' states within 1.2 eV of the band edges, with BoltzTraP2's limit on the Fermi function's argument (fd._FD_XMAX) set to 60. For the second set, our script finds the mean squared velocity at each energy in bins of 0.005 meV, on up to eight randomly shifted k-meshes.", "BoltzTraP2 interpolated the bands from 397 k-points that symmetry leaves distinct, and misses further points near the edges by about 1 meV. The crystal's lattice planes lie up to 9.0 Å apart, so each k-point near a band edge was put on a line of 16 across the zone, at right angles to those planes. As a check, the sums were repeated with lines of half as many, with other random shifts. That changes the given tables of Seebeck coefficients and conductivities by 1% or less, with a coefficient's size taken as at least 86 μV/K and at most 500.", "The undoped values hang on the gap, and the coefficient above all on the assumption that electrons and holes have the same relaxation time. At 900 K they hold only for a perfect crystal, since a real one's defects can outnumber so few carriers. At 300 and 600 K so few carriers cross the gap that they aren't given."]}, "run_times": {"this_property": ["r²SCAN+SOC single point with band energies, 4 runs (23 atoms, 24 k-points): from 45 s (bands at 3 k-points) to 2.8 min (bands at 48 k-points) on 16 vCPUs (Intel Xeon), summing to 8.7 min.", "Gaussian-process model of a hybrid's correction to the bands, 3 runs: 1 s each on 4 vCPUs (AMD EPYC), summing to 3 s.", "HSE06+SOC single point with band energies, 4 runs (23 atoms, 9 k-points, light settings): from 5.1 min (bands at 6 k-points) to 12 min (bands at 9 k-points) on 32 vCPUs (Intel Xeon), summing to 38 min.", "r²SCAN+SOC single point with band energies, 5 runs (23 atoms, 24 k-points): from 2.5 min (bands at 64 k-points) to 6.4 min (bands at 65 k-points) on 16 vCPUs (Intel Xeon), summing to 23 min.", "BoltzTraP2, band interpolation and Boltzmann transport, 2 runs (23 atoms, 20 bands): 16 s (129 irreducible k-points) and 17 s (397 irreducible k-points) on 4 vCPUs (AMD EPYC).", "BoltzTraP2, band interpolation and search for valleys (23 atoms, 20 bands, 79 irreducible k-points): 3 s on 4 vCPUs (AMD EPYC).", "Together these used 29 vCPU-hours."]}}